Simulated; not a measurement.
{"molecule": "BFI", "what": "The cross section and rate for the ionisation of fluoroiodoboron by electrons, with its polarisability, in the gas", "formula": "BFI", "about": "Each species is calculated as one molecule in vacuum, in its lowest form found. Molecules are chosen to fill series, and some have never been made.", "series": ["The ions of MFI, in the gas", "The ions of BIX, in the gas", "The ions of BFX, in the gas", "The ions of BFₙI, in the gas", "The ions of BF₂₋ₙIₙ, in the gas", "The ions of BFIₙ, in the gas"], "method": {"structure": "The lowest form found of the neutral, a doublet, from starts that the learned potential OrbMol-v2 proposed. It was relaxed in ωB97X-D3(BJ), in PySCF.", "cross_section": "The binary-encounter-Bethe (BEB) model of Kim and Rudd (Phys. Rev. A 50, 3954), a formula with no fitted constant, on the binding and kinetic energies of Hartree–Fock orbitals from PySCF 2.15.1. Those are in def2-TZVP. The level with the largest share (85%) of the orbital that ωB97X-D3(BJ)'s ion lacks is moved to ωB97M-V's vertical ionisation energy, as is any that lies above that, and the others keep Hartree–Fock's energies, which are often too deep. The rates depend strongly on those levels, so they're rougher than the peak. It's the total over all the ions that a collision gives, but leaves out excitation followed by autoionisation. Orbitals of like energies are listed together. Atoms beyond Ne have that basis uncontracted, and SBKJC core potentials, after Huo and Kim (Chem. Phys. Lett. 319, 576). Ionisation from those cores is left out.", "on_G₀W₀'s_levels": "The same sum, on ωB97X-D3(BJ)'s orbitals in that basis, with their binding energies from PySCF's G₀W₀ (density-fitted, by analytic continuation), and with no level moved. Each estimates a band of the photoelectron spectrum, without spin–orbit coupling, though beyond about 20 eV a real band often breaks up into satellites. Levels that DFT puts deeper than 40 eV only keep DFT's energies, and are marked so. A level's make-up is Löwdin's, in the free atoms' orbitals. Each spin has levels of its own, which only roughly stand for the ion's multiplets.", "dipole_and_polarisability": "ωB97M-V without its VV10 term, in PySCF, with all electrons in x2c-TZVPPall and diffuse functions. The polarisability is the electronic part alone, from the dipole in small static fields."}, "checks_against_measurements": ["On 13 measured peak cross sections of main-group molecules (etchants, CO2 and halides of Si, Ga, Ge and Sn), BEB on Hartree–Fock's levels is off by a mean of 1.54 Å² (20.6%), and it misses the limits that were set beforehand (20% in values, 50% in their differences, and 85% of those with the right sign). Its mean signed error is -9.8%, and its largest is 3.71 Å². Its differences between related molecules are 38% off, and 10 of the 11 that are clearly not zero have the right sign. On those 13, BEB on G₀W₀'s levels is off by 22.7%, and misses the limits too. On 7 more (alcohols, oxides of nitrogen and C2H2), which are too few to judge, the two are off by 12.5% and 20.6%, or 16.1% and 19.5% with a rough value for SiMe4.", "The rates, and the cross sections away from the peak, aren't checked.", "On 240 measured photoelectron bands up to 20 eV, of 50 small closed-shell molecules with no metal (matched in order), G₀W₀ is off by a mean of 0.24 eV (1.6%) and at most 1.0 eV, which passes the limit of 3% that was set beforehand. On 58 measured first bands of closed shells, many with heavy atoms, G₀W₀ is off by a mean of 0.15 eV (1.3%) and at most 0.5 eV, which passes the limit of 3% that was set beforehand. Radicals' aren't checked.", "On 16 measured polarisabilities (of hydrides, halides, three metallocenes and OsO4), ωB97M-V is off by a mean of 0.31 Å³ (3.6%), which passes the limit of 6% that was set beforehand, as do its trends. It had no case like this one, so this counts as unchecked."], "vertical_ionisation_energy_eV": {"ωB97M-V": 8.62, "PBE0-D3(BJ)": 8.84, "r²SCAN-D4": 8.87, "B2GP-PLYP-D3(BJ)": 8.7, "CCSD(T)": 8.65}, "Hartree–Fock_orbitals_[binding_eV,kinetic_eV,electrons]": [[9.7, 24.0, 1, "moved to the ionisation energy"], [10.7, 13.6, 2], [10.9, 13.6, 1], [11.1, 18.8, 1], [13.9, 22.6, 1], [15.4, 24.8, 1], [19.5, 79.7, 3], [20.1, 79.3, 1], [22.3, 78.5, 2], [25.2, 14.5, 2], [45.3, 103.4, 2], [210.7, 297.0, 2], [717.0, 1013.3, 2]], "BEB_cross_section_Å²": {"10 eV": 0.157, "12 eV": 0.746, "15 eV": 1.98, "20 eV": 3.69, "30 eV": 5.91, "50 eV": 7.44, "70 eV": 7.6, "100 eV": 7.2, "200 eV": 5.55, "500 eV": 3.22, "1000 eV": 1.95}, "its_peak": {"eV": 64, "Å²": 7.62}, "BEB_rate_coefficient_for_Maxwellian_electrons_m³_per_s": {"kT = 2 eV": {"value": 3.7e-16, "with_the_methods'_highest_and_lowest_ionisation_energies": [3.4e-16, 3.7e-16]}, "kT = 3 eV": {"value": 2.5e-15, "with_the_methods'_highest_and_lowest_ionisation_energies": [2.4e-15, 2.5e-15]}, "kT = 5 eV": {"value": 1.4e-14, "with_the_methods'_highest_and_lowest_ionisation_energies": [1.4e-14, 1.4e-14]}, "kT = 10 eV": {"value": 6.3e-14, "with_the_methods'_highest_and_lowest_ionisation_energies": [6.2e-14, 6.3e-14]}}, "on_G₀W₀'s_levels": {"G₀W₀_levels_[binding_eV,kinetic_eV,electrons,make-up]": [[9.0, 29.3, 1, "32% I 5p, 31% B 2p"], [10.6, 14.7, 2, "92% I 5p"], [10.8, 14.7, 1, "90% I 5p"], [10.8, 17.4, 1, "85% I 5p"], [13.5, 25.6, 1, "56% I 5p"], [14.3, 26.0, 1, "48% I 5p, 26% B 2s"], [17.4, 78.6, 3, "89% F 2p"], [17.7, 77.3, 1, "86% F 2p"], [20.1, 81.3, 2, "82% F 2p"], [22.1, 12.8, 2, "77% I 5s"], [39.1, 104.1, 2, "82% F 2s"], [190.0, 296.5, 2, "100% B 1s", "DFT's"], [675.4, 1012.8, 2, "100% F 1s", "DFT's"]], "BEB_cross_section_Å²": {"10 eV": 0.0944, "12 eV": 0.709, "15 eV": 1.95, "20 eV": 3.77, "30 eV": 6.21, "50 eV": 7.87, "70 eV": 8.06, "100 eV": 7.65, "200 eV": 5.91, "500 eV": 3.43, "1000 eV": 2.08}, "its_peak": {"eV": 65, "Å²": 8.07}, "BEB_rate_coefficient_for_Maxwellian_electrons_m³_per_s": {"kT = 2 eV": 3.4e-16, "kT = 3 eV": 2.5e-15, "kT = 5 eV": 1.4e-14, "kT = 10 eV": 6.5e-14}, "agreement": "Its first level, at 8.96 eV, is 3% above ωB97M-V's vertical ionisation energy without its spin–orbit shift. Its peak is 6% above that on Hartree–Fock's levels, and its rate at kT = 3 eV is 3% below theirs."}, "in_ωB97M-V": {"dipole_moment_D": 0.11, "mean_polarisability_Å³": 7.89}, "atoms_in_ωB97X-D3(BJ)_Å": "B 0.000 0.000 0.000; F -1.221 -0.270 0.355; I 1.140 -1.256 -1.291", "run_times": ["ωB97X-D3(BJ) relaxations of a neutral species, with its vibrations, and its single points in four functionals and with spin–orbit coupling, and its ions at that structure, its Hartree–Fock orbitals and its dipole in small fields, in PySCF (3 atoms): 228 s on 4 vCPUs (AMD EPYC).", "ωB97X-D3(BJ) single points of a neutral and its cation, with the neutral's Hartree–Fock orbitals and G0W0 levels, in PySCF (3 atoms): 21 s on 4 vCPUs (AMD EPYC)."]}